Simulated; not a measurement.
{"formula": "BaMnV2O8", "space_group": "P-3", "property": "band gap and magnetic moments under pressure", "method": {"name": "r²SCAN+U (U = 1.7 eV on Mn and 1 eV on V), from cells of slightly less and more volume with the shape and atoms relaxed, at 0 K", "program": "dft", "known_error": "In our tests of r²SCAN on nine mostly stiff crystals without moments, the gap's dE/d ln V was on average 1.0 eV from the measured one and its dE/dP 7 meV per GPa, though a soft crystal's error per GPa can be many times that, and those tests say nothing of a magnet's slopes."}, "notes": ["The remaining notes are on the crystal's structure and ground state.", "In our tests on oxides, the gap in r²SCAN with a U missed measured ones by 0.5 eV on average, and was about as often too wide as too narrow.", "r²SCAN+U can choose the wrong magnetic order, or give one to a crystal that really has none."], "caution": "The crystal's structure or ground state is in some doubt; see the notes after the results.", "structure": {"cell": {"a": 5.183, "c": 7.239}, "sites": [["Ba", "1a", 0, 0, 0], ["Mn", "1b", 0, 0, 0.5], ["V", "2d", "1/3", "2/3", 0.2813], ["O", "2d", "1/3", "2/3", 0.0528], ["O", "6g", 0.0571, 0.3134, 0.344]], "relaxed_in": "r²SCAN+U (U = 1.7 eV on Mn and 1 eV on V)", "starting_structure": "a calculated one from the Alexandria database"}, "values": {"gap_slope_with_pressure_meV_per_GPa": 51.9, "gap_slope_with_log_volume_eV": -2.04, "least_direct_gap_slope_with_log_volume_eV": -1.56, "log_moment_slope_with_log_volume": -0.03, "hydrostatic_bulk_modulus_GPa": 39.3}, "ground_state": {"method": "r²SCAN+U", "program": "dft", "energy_above_hull_meV_per_atom": 5, "band_gap_eV": 2.59, "magnetic_order": "ferromagnetic", "kind_of_order_is_decided_in_this_method": false}, "notes_on_the_results": {"notes": ["With 2% less and more volume (steps of 0.02 in ln V), and the shape and atoms relaxed, in the same magnetic order, the pressure changes by +0.83 and −0.75 GPa, which is a bulk modulus of 39.3 GPa. Each 1% of volume changes a by 0.44% and c by 0.13%.", "The r²SCAN+U gap changes by +37 meV when squeezed and by −44 meV when stretched, so dE/d ln V is −2.04 eV and dE/dP is 51.9 meV per GPa.", "The least direct gap changes by +30 meV when squeezed and by −32 meV when stretched, so its dE/d ln V is −1.56 eV and its dE/dP is 39.8 meV per GPa.", "The integral of the spin density's size, which is 0.28 μB per atom, changes by +0.05% when squeezed and by −0.07% when stretched, so d ln m/d ln V is −0.03. The net moment doesn't change.", "The remaining notes are on the crystal's structure and ground state.", "The magnetic order is undecided, since the lowest states are too close to rank with confidence."]}, "run_times": {"this_property": ["r²SCAN+U relaxation in a fixed cell, 5 runs (12 atoms, 245 k-points, spin-polarised): from 16 s (2 steps) to 20 s (6 steps) on 16 vCPUs, summing to 87 s.", "r²SCAN+U single point with band energies, 3 runs (12 atoms, 245 k-points, spin-polarised): from 11 s (bands at 53 k-points) to 14 s (bands at 52 k-points) on 16 vCPUs, summing to 38 s.", "Together these used 33 vCPU-minutes."]}}